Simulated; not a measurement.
{"formula": "Cu3OF5", "space_group": "P2_1", "property": "plasma frequency and Fermi velocity", "method": {"name": "r²SCAN", "program": "The DFT code and BoltzTraP2 26.3.1", "known_error": "In our tests on 28 metals, its plasma frequencies missed the measured ones by 13% in the median and were mostly too high, most of all in the magnets Fe and FeSn, at 1.7 and 2.6 times the measured."}, "notes": ["BoltzTraP2 interpolated the bands from 2153 irreducible k-points. The sums over the Fermi surface are at 300 K, without spin–orbit coupling. The plasma frequency is Drude's, unscreened. All electrons are taken to have one mean free path λ, which isn't calculated. Correlations that make electrons heavier are left out.", "These are the figures of the magnetic order that is given, and can change much with that order.", "The remaining notes are on the crystal's structure and ground state.", "Without a U, r²SCAN can turn an insulating oxide or halide with moments into a metal.", "r²SCAN can give a metal moments that are too large, or that the real one lacks, and can choose the wrong order."], "caution": "Some of these results are doubtful; see the notes after them.", "structure": {"cell": {"a": 5.408, "b": 4.54, "c": 7.877, "beta": 87.54}, "sites": [["Cu", "2a", 0.0677, 0.0079, 0.1706], ["Cu", "2a", 0.2493, 0.5, 0.5156], ["Cu", "2a", 0.416, 0.0393, 0.8288], ["O", "2a", 0.2212, 0.3274, 0.7372], ["F", "2a", 0.0444, 0.218, 0.4045], ["F", "2a", 0.1238, 0.8227, 0.9331], ["F", "2a", 0.277, 0.715, 0.2779], ["F", "2a", 0.372, 0.23, 0.0871], ["F", "2a", 0.4621, 0.8136, 0.5868]], "relaxed_in": "r²SCAN", "starting_structure": "a calculated one from the Materials Project"}, "values": {"plasma_frequency_eV": 0.36, "rms_fermi_velocity_1e5_m_per_s": 0.89, "resistivity_times_mean_free_path_1e-16_ohm_m2": 365, "lowest_plasma_frequency_eV": 0.19, "highest_plasma_frequency_eV": 0.55, "resistivity_times_mean_free_path_along_best_axis_1e-16_ohm_m2": 172, "resistivity_times_mean_free_path_along_worst_axis_1e-16_ohm_m2": null, "spin_polarisation_of_current_percent": -98}, "ground_state": {"method": "r²SCAN", "program": "dft", "energy_above_hull_meV_per_atom": 77, "magnetic_order": "ferrimagnetic", "kind_of_order_is_decided_in_this_method": false}, "notes_on_the_results": {"notes": ["The plasma frequency is 0.55 eV at 6° from [101], 0.23 along b and 0.19 at 27° from the normal to the bc plane, with a root mean square of 0.36.", "The resistivity times λ is 172 × 10⁻¹⁶ Ω m² at 6° from [101], 696 along b and 1000 at 27° from [10−1], with a harmonic mean of 365. A product of over 999 isn't given as a value, since it is only rough, and the k-mesh's noise can make it far too low.", "The mean plasma frequency is 0.03 eV for the majority spin and 0.36 eV for the minority spin, which add in squares. In these sums the two spins have 0.00 and 0.07 states per eV and atom. With one relaxation time, the current's spin polarisation is 98%, in favour of the minority spin.", "A plasma frequency under 0.2 eV may be mostly the k-mesh's noise.", "In this method it has few carriers, whose number rests on a slight overlap of the bands, so these figures are only rough.", "The remaining notes are on the crystal's structure and ground state.", "Another structure of this formula, one from the Materials Project in space group P-1, lies 6 meV per atom below the crystal.", "The magnetic order is undecided, since the lowest states are too close to rank with confidence.", "The gap depends on the order: in r²SCAN and on the same k-points, another state, with opposed spins and no net moment, has a gap of 0.21 eV."]}, "run_times": {"this_property": ["r²SCAN single point with band energies, 13 runs (18 atoms, 512 k-points, spin-polarised): from 57 s (bands at 359 k-points) to 4.0 min (bands at 358 k-points) on 16 vCPUs, summing to 30 min.", "BoltzTraP2, band interpolation and Boltzmann transport, 4 runs (18 atoms, 9 bands): from 4 s (303 irreducible k-points) to 17 s (2,153 irreducible k-points) on 4 vCPUs (AMD EPYC), summing to 30 s.", "Together these used 7.9 vCPU-hours."]}}